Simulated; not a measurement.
{"formula": "TiTa2Nb2B6", "space_group": "Cmmm", "property": "relaxed structure and formation energy", "method": {"name": "r²SCAN", "program": "dft", "known_error": "On alloys and other crystals with few anions or none in our tests, it missed measured formation enthalpies by 0.05 eV per atom and volumes by 1.5% on average. Its competing phases and elements may have used any of our builds. Put on one zero, their energies agreed within 0.13 meV per atom in nine of ten, but about one magnetic run in fifty ended in another state."}, "notes": ["A learned potential took the relaxation's first steps, and DFT finished it. No distortion of lower symmetry was looked for, except any that an order of spins or orbitals brings, so the crystal may be unstable against one.", "The values with spin–orbit coupling rest on a further run, with no atom moved. All the others leave it out.", "The hull is built from a list of measured and predicted phases of these elements, in the same method. Most of those were relaxed by a learned potential and then loosely by DFT, which in a few left the potential's cell as it was.", "In our tests the cohesive energies of 22 transition metals missed by 0.4 eV per atom on average, and a compound carries its elements' errors in proportion.", "The states at the Fermi level are averaged over about 0.1 eV.", "A label such as B1 counts that element's sites, in the structure's order.", "The formation energy is relative to ω-Ti (lower in r²SCAN than its usual form), bcc Ta, bcc Nb and α-rhombohedral B.", "Our list of phases has no other structure of this formula, so none was compared."], "structure": {"cell": {"a": 3.125, "b": 22.668, "c": 3.284}, "sites": [["Ti", "2a", 0, 0, 0], ["Ta", "4i", 0, 0.3868, 0], ["Nb", "4j", 0, 0.1938, 0.5], ["B", "4i", 0, 0.2724, 0], ["B", "4j", 0, 0.0802, 0.5], ["B", "4j", 0, 0.4616, 0.5]], "relaxed_in": "r²SCAN", "before_relaxation": {"source": "a calculated one from the Open Quantum Materials Database", "space_group": "Cmmm", "cell": {"a": 3.131, "b": 22.757, "c": 3.298}, "sites": [["Ti", "2a", 0, 0, 0], ["Ta", "4i", 0, 0.387, 0], ["Nb", "4j", 0, 0.1936, 0.5], ["B", "4i", 0, 0.2723, 0], ["B", "4j", 0, 0.0799, 0.5], ["B", "4j", 0, 0.4616, 0.5]]}}, "values": {"formation_energy_eV_per_atom": -0.924, "energy_above_hull_meV_per_atom": 13, "cohesive_energy_eV_per_atom": 7.34, "band_gap_eV": 0.0, "states_at_fermi_level_per_eV_per_atom": 0.2, "unenhanced_sommerfeld_coefficient_mJ_per_K2_per_mol_of_atoms": 0.47, "density_g_per_cm3": 9.43, "volume_Å3_per_atom": 10.57, "magnetic_order": "none", "formation_energy_with_spin_orbit_eV_per_atom": -0.924, "band_gap_with_spin_orbit_eV": 0.0, "states_at_fermi_level_with_spin_orbit_per_eV_per_atom": 0.2, "dimensions_of_bonding": 3, "is_polar": false, "nearest_neighbours_Å": {"B–B": 1.74, "Ta–B": 2.36, "Nb–B": 2.39, "Ti–B": 2.43}, "neighbours": {"Ti": "12 B (8 at 2.43 and 4 at 2.45 Å), 4 Ta at 3.00 Å and 4 Ti (2 at 3.12 and 2 at 3.28 Å)", "Ta": "7 B (2 at 2.36, 4 at 2.39 and 1 at 2.59 Å), 4 Nb at 2.91 Å, 2 Ti at 3.00 Å and 4 Ta (2 at 3.12 and 2 at 3.28 Å)", "Nb": "7 B (4 at 2.39, 2 at 2.42 and 1 at 2.58 Å), 4 Ta at 2.91 Å and 6 Nb (2 at 2.99, 2 at 3.12 and 2 at 3.28 Å)", "B1": "2 B at 1.86 Å (114° apart), 6 Nb (4 at 2.39 and 2 at 2.42 Å) and 1 Ta at 2.59 Å", "B2": "2 B at 1.83 Å (118° apart), 4 Ta at 2.39 Å, 2 Ti at 2.45 Å and 1 Nb at 2.58 Å", "B3": "3 B (1 at 1.74 and 2 at 1.83 Å), 2 Ta at 2.36 Å and 4 Ti at 2.43 Å"}, "lowest_mixture_of_other_formulas": [{"formula": "TaNbB2", "space_group": "Amm2", "share_of_atoms": 0.727, "formation_energy_eV_per_atom": -0.87, "structure_is_from": "OQMD"}, {"formula": "TiB2", "space_group": "P6/mmm", "share_of_atoms": 0.273, "formation_energy_eV_per_atom": -1.115, "structure_is_from": "the Materials Project"}], "energy_above_that_mixture_meV_per_atom": 13}, "notes_on_the_results": {"notes": ["No lower state came from starting with parallel or opposed spins."]}, "run_times": {"relaxation_and_ground_state": ["The learned potential PET-MAD, first guess at the structure, which DFT may not use (11 atoms): 16 s on 4 vCPUs (AMD EPYC).", "r²SCAN single point, 3 runs (11 atoms): from 10 s (100 k-points, spin-polarised) to 10 s (480 k-points, light settings) on 4 vCPUs (AMD EPYC), summing to 30 s.", "r²SCAN single point, 8 runs: from 8 s (11 atoms, 432 k-points, spin-polarised, light settings) to 15 s (22 atoms, 216 k-points, spin-polarised, light settings) on 16 vCPUs (AMD EPYC), summing to 87 s.", "r²SCAN relaxation, 2 runs (11 atoms): 11 s (495 k-points, 6 steps) and 13 s (960 k-points, 4 steps) on 16 vCPUs (AMD EPYC).", "r²SCAN single point with band energies (11 atoms, 560 k-points, bands at 429 k-points): 8 s on 16 vCPUs (AMD EPYC).", "r²SCAN single point with density of states (11 atoms, 243 k-points, 1,944-point k-mesh for the density of states): 7 s on 16 vCPUs (AMD EPYC).", "r²SCAN+SOC single point with density of states (11 atoms, 243 k-points, 1,944-point k-mesh for the density of states): 35 s on 16 vCPUs (AMD EPYC).", "Together these used 46 vCPU-minutes."]}}